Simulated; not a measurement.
{"formula": "Cu6Zn3Sn3Se4S8", "space_group": "Cm", "property": "surface energy and band edges", "of": {"face": "(1 0 1)", "terminations": ["Cu6Zn3Sn3, with Se4S8 at 0.81 Å beneath it as cut", "Se4S8, with Cu6Zn3Sn3 at 0.81 Å beneath it as cut"]}, "method": {"name": "r²SCAN on a slab", "program": "dft"}, "notes": ["The cut breaks 3.8 Cu–S (2.28 to 2.29 Å), 1.9 Zn–Se (2.46 Å), 1.3 Sn–S (2.45 Å) and 0.6 Sn–Se (2.55 Å) bonds per nm², for the two new faces together.", "The slab's two sides differ, so its energy and stress are their means, and any pair of numbers is in the order of the terminations.", "The slab is bare and stoichiometric. A learned potential (PET-OMat) chose its cut.", "The values leave out spin–orbit coupling.", "The remaining notes are on the crystal's structure and ground state.", "r²SCAN puts Cu's and Ag's filled d levels too high, so such a compound's gap is typically 0.6 to 1.1 eV too narrow, and can close."], "caution": "Some of these results are doubtful; see the notes after them.", "values": {"mean_surface_energy_J_per_m2": null, "ionisation_energy_eV": null, "electron_affinity_eV": null}, "structure": {"cell": {"a": 7.799, "b": 7.742, "c": 17.033, "beta": 103.3}, "sites": [["Cu", "4b", 0, 0.2345, 0], ["Cu", "4b", 0.1628, 0.2498, 0.3289], ["Cu", "4b", 0.3354, 0.2361, 0.6698], ["Zn", "2a", 0.1785, 0, 0.8422], ["Zn", "2a", 0.507, 0, 0.5133], ["Zn", "2a", 0.8412, 0, 0.1723], ["Sn", "2a", 0.0023, 0, 0.5086], ["Sn", "2a", 0.3323, 0, 0.1702], ["Sn", "2a", 0.6662, 0, 0.8401], ["Se", "2a", 0.2189, 0, 0.4168], ["Se", "2a", 0.5495, 0, 0.0791], ["Se", "2a", 0.695, 0, 0.4161], ["Se", "2a", 0.8852, 0, 0.7499], ["S", "2a", 0.0335, 0, 0.084], ["S", "2a", 0.3686, 0, 0.7529], ["S", "4b", 0.0493, 0.2551, 0.5973], ["S", "4b", 0.2141, 0.2437, 0.9275], ["S", "4b", 0.3772, 0.2565, 0.2578]], "relaxed_in": "r²SCAN", "starting_structure": "a calculated one from the Materials Project", "slab": {"atoms": 144, "thickness_A": 19.1, "surface_cell": {"a": 7.74, "b": 20.3, "gamma": 90.0}}}, "ground_state": {"method": "r²SCAN", "program": "dft", "energy_above_hull_meV_per_atom": 18, "magnetic_order": "none"}, "notes_on_the_results": {"notes": ["As cut, the slab seems to have an electric field inside, from a polar cut or from charge that passes between its sides, and it wasn't relaxed. Another termination of this face needn't have one. Such a field tilts a slab's levels, and makes its energy depend on its thickness. So its figures are unreliable, and none is given as a value.", "The remaining notes are on the crystal's structure and ground state.", "The ground state's band edges weren't searched for again with spin–orbit coupling, so its gap with that may be too wide."], "on_the_method": {"known_error": "None applies, since it gives no value."}}, "run_times": {"this_property": ["The learned potential PET-OMat, first guess at the structure, which DFT may not use (24 atoms): 11 s on 4 vCPUs (AMD EPYC).", "The learned potential PET-OMat, screening and relaxations of candidate slabs, 7 runs: from 64 s (at most 128 atoms, 1 face) to 5.0 min (at most 128 atoms, 15 faces) on 16 vCPUs (AMD EPYC), summing to 15 min.", "r²SCAN single point, 42 runs: from 31 s (24 atoms, 72 k-points) to 12 min (120 atoms, 28 k-points, cell with vacuum) on 16 vCPUs (AMD EPYC), summing to 3.0 h.", "r²SCAN relaxation in a fixed cell, 12 runs (cell with vacuum): from 95 s (72 atoms, 6 k-points, 5 steps) to 18 min (120 atoms, 15 k-points, 6 steps) on 16 vCPUs, summing to 72 min.", "HSE06 single point with band energies (24 atoms, 48 k-points, bands at 1 k-point): 65 s on 32 vCPUs (AMD EPYC).", "HSE06 single point (24 atoms, 48 k-points): 5.1 min on 32 vCPUs (AMD EPYC).", "HSE06 single point with band energies (24 atoms, 48 k-points, bands at 5 k-points): 2.1 min on 32 vCPUs (AMD EPYC).", "r²SCAN single point with band energies (24 atoms, 48 k-points, bands at 1 k-point): 22 s on 16 vCPUs (AMD EPYC).", "HSE06 single point, 4 runs (72 atoms, cell with vacuum): from 15 min (6 k-points) to 18 min (9 k-points) on 16 vCPUs (AMD EPYC), summing to 65 min.", "Together these used 93 vCPU-hours.", "These runs were for 9 cuts of its faces together."]}}